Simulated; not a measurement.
{"formula": "CaZnSi2O6", "space_group": "C2/c", "property": "vacancy", "of": {"defect": "O vacancy", "site": ["O", "8f", 0.1396, 0.2492, 0.6775], "charge": 0}, "method": {"name": "r²SCAN supercell, relaxed in a fixed cell", "program": "dft", "known_error": "In 25 pure metals the vacancy's energy was 0.3 eV from the measured one on average and up to 1.1 eV off, and O's in twelve oxides 0.8 eV and up to 1.9; no alloy or metallic compound was checked, and of magnetic compounds only two oxides, whose O vacancies were 0.3 and 0.9 eV too high."}, "notes": ["It is in a supercell of 120 atoms that repeats every 10.4 Å.", "In the compound the chemical potential of O is at most its element's, and wherever it is lower, the vacancy costs less by as much.", "Only the neutral defect was calculated, though in a crystal with a gap a charged one may cost less.", "An element's sites are numbered in the order in which the structure lists them.", "The remaining notes are on the crystal's structure and ground state.", "The gap in r²SCAN is typically 20 to 30% too narrow, by our tests."], "structure": {"cell": {"a": 9.815, "b": 8.95, "c": 5.256, "beta": 105.93}, "sites": [["Ca", "4e", 0, 0.2009, 0.25], ["Zn", "4e", 0, 0.5943, 0.25], ["Si", "8f", 0.2136, 0.0927, 0.7699], ["O", "8f", 0.1164, 0.4111, 0.1439], ["O", "8f", 0.1396, 0.2492, 0.6775], ["O", "8f", 0.1499, 0.0186, 0.005]], "relaxed_in": "r²SCAN", "starting_structure": "a measured one from the Crystallography Open Database"}, "values": {"formation_energy_with_its_atom_put_in_its_element_eV": 5.74, "the_same_with_no_atom_moved_eV": 6.04, "element_as": "O₂ molecules", "change_of_net_moment_muB": 0.0}, "ground_state": {"method": "r²SCAN", "program": "dft", "energy_above_hull_meV_per_atom": 10, "magnetic_order": "none"}, "notes_on_the_results": {"notes": ["Of the sites that DFT relaxed, the cheapest is O2.", "Relaxing moves the nearest atom, Si, by 0.21 Å inwards.", "The crystal's gap in r²SCAN is 4.98 eV, and the vacancy leaves 2.0 electrons in it, about 1.5 eV above the valence band.", "A learned potential (PET-OMat) gave DFT its first guesses. It also pushed the atoms around this vacancy to look for other minima, and the lowest that it reached in that way led DFT to the same energy as another starting structure. Also relaxed: O1, 0.02 eV higher (its largest move is Si's 0.21 Å and its highest filled level lies about 1.3 eV above the valence band); O3, 0.56 eV higher (its largest move is O's 0.31 Å, its shortest new contact is Si–Si at 2.60 Å and its highest filled level lies about 0.5 eV above the valence band)."]}, "run_times": {"this_property": ["The learned potential PET-OMat, relaxations of a supercell with a vacancy (119 atoms, 3 defect positions): 2.5 min on 16 vCPUs (AMD EPYC).", "r²SCAN relaxation in a fixed cell, 6 runs (4 k-points): from 26 s (119 atoms, 6 steps) to 47 s (119 atoms, 8 steps) on 16 vCPUs (AMD EPYC), summing to 3.5 min.", "r²SCAN single point, 15 runs (119 atoms): from 16 s (4 k-points) to 52 s (12 k-points) on 16 vCPUs (AMD EPYC), summing to 8.9 min.", "r²SCAN single point, 2 runs (20 atoms): 9 s (24 k-points) and 24 s (72 k-points) on 4 vCPUs (AMD EPYC).", "Together these used 4.0 vCPU-hours.", "Its runs, timed or not, include those on the perfect crystal, but not any shared ones behind its element's energy."]}}